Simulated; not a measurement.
{"formula": "Ca5IrAu2", "space_group": "Pbam", "property": "Bader charges", "method": {"name": "r²SCAN, with Bader's analysis of the density", "program": "our DFT code", "known_error": "In our tests on over 100 crystals, our DFT code's and VASP's mean charges of an element differed by 0.01 e in the median, and by about 0.3 e at most, in perchlorates, where our DFT code's match a calculation with all the electrons."}, "notes": ["Sites are numbered by element in the order of the structure's list, and are given only where an element's atoms differ by 0.05 e or more.", "A Bader charge is not an oxidation state: in a salt it's usually smaller, and in an alloy it also counts how the atoms share the space.", "Our own script averages the atoms' charges, and gives any maximum of the density on a bond between two like atoms of a non-metal or metalloid to those atoms.", "Electrons between the atoms, as in an electride, count as an atom's unless the density has a maximum there.", "The values leave out spin–orbit coupling."], "structure": {"cell": {"a": 7.655, "b": 12.424, "c": 4.509}, "sites": [["Ca", "2a", 0, 0, 0], ["Ca", "4g", 0.1591, 0.2997, 0], ["Ca", "4h", 0.1712, 0.5845, 0.5], ["Ir", "2c", 0, 0.5, 0], ["Au", "4h", 0.0498, 0.8319, 0.5]], "relaxed_in": "r²SCAN", "starting_structure": "a calculated one from the Alexandria database"}, "values": {"mean_charges_e": {"Ca": 1.29, "Ir": -2.66, "Au": -1.9}, "charges_of_unlike_sites_e": {"Ca1": 1.3, "Ca2": 1.31, "Ca3": 1.26}, "mean_basin_volumes_Å3": {"Ca": 15.7, "Ir": 47.4, "Au": 44.2}}, "ground_state": {"method": "r²SCAN", "program": "our DFT code", "energy_above_hull_meV_per_atom": 38, "magnetic_order": "none"}, "run_times": {"this_property": ["Our DFT code, r²SCAN single point with Bader charges (16 atoms, 210 k-points): 13 s on 16 vCPUs (AMD EPYC)."]}}